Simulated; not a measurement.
{"formula": "K2Fe(SO4)2·2H2O", "space_group": "P-1", "property": "effective masses", "method": {"name": "r²SCAN+U without spin–orbit coupling or phonons, as the bare bands' conductivity masses, averaged over each edge's carriers at 300 K", "program": "The DFT code and BoltzTraP2 26.3.1"}, "notes": ["A carrier's mass is the harmonic mean over directions.", "The distance to the next band is the least at one k-point, among the states within 0.1 eV of the edge.", "The moments are held in their order, which a real crystal may have lost at 300 K. Another order, even of nearly the same energy, can halve or double a heavy mass.", "Values are capped at 50 mₑ. A heavier mass is only rough, and the interpolation's noise can make it far too light.", "These masses can depend strongly on the U, and with the same U two codes differed by a quarter in one of our tests. Real carriers in such a crystal may hop as small polarons, which are left out.", "Coordinates of k are in the reciprocal axes of the conventional cell.", "The remaining notes are on the crystal's structure and ground state.", "In our tests on oxides, the gap in r²SCAN with a U missed measured ones by 0.5 eV on average, and was about as often too wide as too narrow.", "r²SCAN+U can choose the wrong magnetic order, or give one to a crystal that really has none."], "caution": "Some of these results are doubtful; see the notes after them.", "values": {"electron_mass_mₑ": "over 50", "electron_masses_by_direction_mₑ": {"at 4° from b": "over 50", "at 24° from the normal to the bc plane": "over 50", "at 6° from [1−11]": "over 50"}, "electron_density_of_states_mass_mₑ": 27, "effective_density_of_conduction_states_at_300_K_per_cm3": 3.5e+21, "conduction_bottom_at": "zone-boundary point k = (0.5, 0.5, 0)", "distance_to_the_next_conduction_band_of_its_spin_eV": 0.02, "hole_mass_mₑ": "over 50", "hole_masses_by_direction_mₑ": {"at 11° from [110]": "over 50", "at 18° from [1−10]": "over 50", "at 4° from the normal to the ab plane": "over 50"}, "hole_density_of_states_mass_mₑ": 27, "effective_density_of_valence_states_at_300_K_per_cm3": 3.5e+21, "valence_top_at": "zone-boundary point k = (0, 0, 0.5)", "distance_to_the_next_valence_band_of_its_spin_eV": 1.23}, "structure": {"cell": {"a": 6.493, "b": 7.298, "c": 10.683, "alpha": 72.74, "beta": 73.56, "gamma": 69.41}, "sites": [["K", "2i", 0.2091, 0.2484, 0.1004], ["K", "2i", 0.2643, 0.7386, 0.4237], ["Fe", "2i", 0.2489, 0.0246, 0.7512], ["H", "2i", 0.1561, 0.4245, 0.712], ["H", "2i", 0.2748, 0.6498, 0.857], ["H", "2i", 0.352, 0.3288, 0.7945], ["H", "2i", 0.3656, 0.6774, 0.7023], ["S", "2i", 0.2523, 0.7763, 0.075], ["S", "2i", 0.2706, 0.2265, 0.4165], ["O", "2i", 0.0727, 0.3669, 0.3645], ["O", "2i", 0.0997, 0.8799, 0.184], ["O", "2i", 0.143, 0.6561, 0.0424], ["O", "2i", 0.1967, 0.0991, 0.5475], ["O", "2i", 0.2352, 0.7256, 0.7711], ["O", "2i", 0.2864, 0.31, 0.7292], ["O", "2i", 0.3066, 0.9336, 0.9555], ["O", "2i", 0.4017, 0.0904, 0.3211], ["O", "2i", 0.4158, 0.3338, 0.4295], ["O", "2i", 0.4618, 0.6495, 0.1215]], "relaxed_in": "r²SCAN+U (U = 2.5 eV on Fe)", "starting_structure": "a calculated one from the Materials Project"}, "ground_state": {"method": "r²SCAN+U", "program": "dft", "energy_above_hull_meV_per_atom": 0, "magnetic_order": "antiferromagnetic"}, "notes_on_the_results": {"notes": ["Electrons, whose edge lies at the zone-boundary point k = (0.5, 0.5, 0): 140 mₑ at 4° from b, 450 at 24° from the normal to the bc plane and 840 at 6° from [1−11], with a harmonic mean of 280. Their density-of-states mass, with all bands and valleys, is 27.0 mₑ. At the edge's own wavevector, the next band of its spin lies 0.05 eV higher. Among the states within 0.1 eV of the edge, that vertical distance falls to about 0.02 eV.", "Holes, whose edge lies at the zone-boundary point k = (0, 0, 0.5): 550 mₑ at 11° from [110], 1200 at 18° from [1−10] and 6200 at 4° from the normal to the ab plane, with a harmonic mean of 1100. Their density-of-states mass, with all bands and valleys, is 26.7 mₑ. At the edge's own wavevector, the next band of its spin lies 1.39 eV lower. Among the states within 0.1 eV of the edge, that vertical distance falls to about 1.23 eV."], "on_the_method": {"known_error": "We have no test on magnets or on bands as narrow as its electrons' and holes', whose masses depend strongly on the functional and the U, and whose real carriers often hop as small polarons."}}, "run_times": {"this_property": ["r²SCAN+U single point with band energies, 4 runs (38 atoms, 90 k-points, spin-polarised): from 1.9 min (bands at 40 k-points) to 4.4 min (bands at 320 k-points) on 16 vCPUs (AMD EPYC), summing to 13 min.", "BoltzTraP2, band interpolation and Boltzmann transport (38 atoms, 6 bands, 71 irreducible k-points): 4 s on 4 vCPUs (AMD EPYC).", "Together these used 3.3 vCPU-hours."]}}